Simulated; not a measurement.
{"pair": "Sn–Tl", "atomic_numbers": [50, 81], "series": ["Short-range repulsion between Sn and another atom", "Short-range repulsion between Tl and another atom"], "about": "The energy of two neutral atoms as they're pushed together, over that of the separate atoms in the same method. It sets how an ion scatters and slows in plasma etching, sputtering and implantation. Each value is that of the lowest electronic state found with the nuclei at rest. A real collision can be too fast to stay in that state, and can eject electrons, and in a solid the neighbours change the last few eV.", "method": "All-electron calculations in PySCF, spin-unrestricted, with scalar relativity (spin-free X2C), Gaussian nuclei, density fitting and no spin–orbit coupling. The basis is Dyall's uncontracted all-electron triple-zeta one, to which we added even-tempered diffuse functions, and d and f functions in its gaps. It has no counterpoise correction. Of the functionals, r²SCAN is the main one, and only ωB97M-V has a term for dispersion.", "search": "At each distance r²SCAN searched the spins and the numbers of filled σ, π, δ and φ orbitals, in the like double-zeta basis, with real orbitals and the symmetry C2v. It moved one electron at a time, tried the neighbouring distances' configurations and orbitals, and tried opposite spins on the two atoms. The other methods ranked up to twelve of its configurations within 2 eV of its lowest, in that basis. Its own lowest few and each of theirs were then run in the triple-zeta basis, where each method gives its lowest. They all start from r²SCAN's orbitals, so they can miss a state that it puts higher or lacks, as where Hartree–Fock would part the two spins further, or slide into another of the same symmetry. No solution's stability was tested, so one may be a saddle point, and too high. For each free atom, up to eight within 2 eV were run in every method. A d-block atom was also run from every high-spin filling of its s and d orbitals, and of their hybrids. Under about 100 eV, Hartree–Fock then made a like search of its own for the pair, and gives the lower of its two results. MP2 and CCSD(T) weren't run on that search's states.", "correlated_methods": "CCSD(T) is unrestricted MP2 in the triple-zeta basis, plus the difference between CCSD(T) and MP2 in the double-zeta one, without its highest empty orbitals. For the pair it's the lowest over the configurations that are lowest in r²SCAN, ωB97M-V or MP2. A run with an amplitude over 0.6 has broken down, and isn't counted, for the pair or for an atom. CCSD(T) also needs the same Hartree–Fock determinant in both bases. So under 100 eV it isn't given where a jump in the difference between their MP2 correlation energies suggests otherwise, as at about 0.2% of points. MP2 and CCSD(T) correlate the outer 27 of the 131 electrons, and are given only at distances where a gap still lies between those and the rest. In MP2 tests of four heavy pairs that freeze shallow shells, that raised the repulsion by up to 4% at 20 to 110 eV, and by up to 16% at a few eV.", "formulas": "ZBL, Kr–C and Molière aren't calculations of this pair. They're the general screened Coulomb formulas that simulators of sputtering and implantation use, with the last two on Firsov's screening length, as in SDTrimSP's manual (Mutzke et al., report IPP 2019-02).", "numerical_checks": "A sample of 89 pairs was searched again, about twice as widely. Atoms with open d shells are the hardest to search, and there is one such atom in 39 of those pairs, and two in 14. Of the sample's 1845 distances, the second search was over 0.05 eV lower at 5 (at worst by 0.08 eV, for Mg–La at 2.2 Å, or 4% of its energy of 2.11 eV), and the first at 4 (at worst by 0.12 eV, for Br–Zr at 2 Å, or 7.1% of its energy of -1.67 eV). At 24 test geometries of 12 pairs, a much finer grid, exact integrals on the same density, and dropping fewer nearly dependent functions each moved r²SCAN's repulsion by at most 0.004 eV, and at most 0.7%.", "lab_check": "This sort of pair hasn't been checked against measurements, which we have only for pairs of noble gases. Pairs of noble gases missed our check against 26 curves of 14 pairs, which were fitted to the scattering of fast beams between 1954 and 1974, and mostly come from one review (Leonas, Sov. Phys. Usp. 15, 266 (1973)). At the middles of those curves, from 0.4 to 78 eV, r²SCAN's closest approach is off by a mean 5.4% (the mark was 5%, the signed mean is +3.7% and the worst 13%), CCSD(T)'s by 5.4% and the ZBL formula's by 9.7%. In its changes between pairs, of a mean 0.61 Å, r²SCAN is off by 21% (the mark was a third), with the right sign in 219 of the 222 over 0.1 Å.", "doubts": ["All the methods lack spin–orbit coupling, which is strong in Tl. In rough tests of six pairs with W, Pt, Pb or Bi (smeared r²SCAN without spin, in the double-zeta basis), it raised the repulsion by 8 to 48% at 2 to 5 eV, and moved it by up to 5% near 35 eV, and by at most 0.6% over 200 eV. So the last few eV are probably too low, and the free atom's spin needn't be the real one's."], "free_atoms_in_r²SCAN": {"Sn": {"spin": 2, "highest_filled_level_eV": -4.41}, "Tl": {"spin": 1, "highest_filled_level_eV": -2.89}}, "energies_eV": [{"distance_Å": 0.4, "r²SCAN": 8776.3, "LDA": 8753.1, "PBE0": 8770.3, "ωB97M-V": 8775.3, "Hartree–Fock": 8787.4, "ZBL": 9617.6, "Kr–C": 8308.0, "Molière": 10104.0}, {"distance_Å": 0.45, "r²SCAN": 6144.0, "LDA": 6124.5, "PBE0": 6139.6, "ωB97M-V": 6143.7, "Hartree–Fock": 6155.3, "ZBL": 6767.6, "Kr–C": 5767.9, "Molière": 7285.7}, {"distance_Å": 0.5, "r²SCAN": 4455.9, "LDA": 4439.0, "PBE0": 4452.7, "ωB97M-V": 4456.3, "Hartree–Fock": 4468.4, "ZBL": 4871.9, "Kr–C": 4095.9, "Molière": 5332.1}, {"distance_Å": 0.6, "r²SCAN": 2510.6, "LDA": 2497.1, "PBE0": 2508.8, "ωB97M-V": 2512.1, "Hartree–Fock": 2524.6, "ZBL": 2661.6, "Kr–C": 2178.5, "Molière": 2948.2}, {"distance_Å": 0.7, "r²SCAN": 1457.1, "LDA": 1446.2, "PBE0": 1455.9, "ωB97M-V": 1458.7, "Hartree–Fock": 1470.2, "ZBL": 1533.1, "Kr–C": 1221.7, "Molière": 1679.6}, {"distance_Å": 0.8, "r²SCAN": 872.6, "LDA": 864.3, "PBE0": 871.8, "ωB97M-V": 874.0, "Hartree–Fock": 882.4, "ZBL": 918.8, "Kr–C": 711.3, "Molière": 977.3}, {"distance_Å": 0.9, "r²SCAN": 543.8, "LDA": 537.4, "PBE0": 543.3, "ωB97M-V": 544.9, "Hartree–Fock": 551.3, "MP2": 546.3, "CCSD(T)": 547.6, "ZBL": 568.4, "Kr–C": 425.3, "Molière": 577.7}, {"distance_Å": 1.0, "r²SCAN": 347.3, "LDA": 342.0, "PBE0": 347.1, "ωB97M-V": 348.4, "Hartree–Fock": 354.6, "MP2": 348.8, "CCSD(T)": 350.4, "ZBL": 361.3, "Kr–C": 259.3, "Molière": 345.8}, {"distance_Å": 1.1, "r²SCAN": 224.0, "LDA": 219.7, "PBE0": 223.9, "ωB97M-V": 224.8, "Hartree–Fock": 229.9, "MP2": 224.6, "CCSD(T)": 226.0, "ZBL": 235.1, "Kr–C": 160.4, "Molière": 209.1}, {"distance_Å": 1.2, "r²SCAN": 145.2, "LDA": 141.8, "PBE0": 145.1, "ωB97M-V": 145.8, "Hartree–Fock": 149.7, "MP2": 145.2, "CCSD(T)": 146.4, "ZBL": 156.3, "Kr–C": 100.3, "Molière": 127.5}, {"distance_Å": 1.3, "r²SCAN": 93.78, "LDA": 90.97, "PBE0": 93.78, "ωB97M-V": 94.27, "Hartree–Fock": 97.4, "MP2": 93.38, "CCSD(T)": 94.39, "ZBL": 105.9, "Kr–C": 63.28, "Molière": 78.27}, {"distance_Å": 1.4, "r²SCAN": 60.72, "LDA": 58.41, "PBE0": 60.81, "ωB97M-V": 61.17, "Hartree–Fock": 63.82, "MP2": 60.18, "CCSD(T)": 61.08, "ZBL": 73.07, "Kr–C": 40.2, "Molière": 48.34}, {"distance_Å": 1.5, "r²SCAN": 39.38, "LDA": 37.42, "PBE0": 39.53, "ωB97M-V": 39.81, "Hartree–Fock": 42.18, "MP2": 38.81, "CCSD(T)": 39.63, "ZBL": 51.2, "Kr–C": 25.69, "Molière": 30.01}, {"distance_Å": 1.6, "r²SCAN": 25.46, "LDA": 23.76, "PBE0": 25.65, "ωB97M-V": 25.88, "Hartree–Fock": 28.08, "MP2": 24.92, "CCSD(T)": 25.67, "ZBL": 36.38, "Kr–C": 16.49, "Molière": 18.71}, {"distance_Å": 1.8, "r²SCAN": 10.25, "LDA": 8.893, "PBE0": 10.46, "ωB97M-V": 10.64, "Hartree–Fock": 12.61, "MP2": 9.835, "CCSD(T)": 10.44, "ZBL": 19.04, "Kr–C": 6.881, "Molière": 7.358}, {"distance_Å": 2.0, "r²SCAN": 3.546, "LDA": 2.423, "PBE0": 3.742, "ωB97M-V": 3.906, "Hartree–Fock": 5.457, "MP2": 3.253, "CCSD(T)": 3.734, "ZBL": 10.35, "Kr–C": 2.908, "Molière": 2.93}, {"distance_Å": 2.2, "r²SCAN": 0.427, "LDA": -0.325, "PBE0": 0.608, "ωB97M-V": 0.817, "Hartree–Fock": 1.798, "MP2": 0.392, "CCSD(T)": 0.712, "ZBL": 5.791, "Kr–C": 1.241, "Molière": 1.178}, {"distance_Å": 2.4, "r²SCAN": -1.182, "LDA": -1.742, "PBE0": -1.016, "ωB97M-V": -0.792, "Hartree–Fock": 0.032, "MP2": -1.157, "CCSD(T)": -0.905, "ZBL": 3.308, "Kr–C": 0.534, "Molière": 0.478}, {"distance_Å": 2.6, "r²SCAN": -1.872, "LDA": -2.343, "PBE0": -1.722, "ωB97M-V": -1.48, "Hartree–Fock": -0.794, "MP2": -1.801, "CCSD(T)": -1.609, "ZBL": 1.92, "Kr–C": 0.232, "Molière": 0.195}], "closest_approach": {"about": "The turning point of a head-on collision with that energy in the centre-of-mass frame, by interpolating each method's energies.", "values": [{"energy_eV": 1, "distance_Å": {"r²SCAN": 2.151, "LDA": 2.085, "PBE0": 2.166, "ωB97M-V": 2.184, "Hartree–Fock": 2.273, "MP2": 2.145, "CCSD(T)": 2.174, "ZBL": 2.845, "Kr–C": 2.251, "Molière": 2.236}, "formulas'_errors_in_%_of_r²SCAN's_distance": {"ZBL": 32.3, "Kr–C": 4.6, "Molière": 3.9}, "of_the_methods_but_Hartree–Fock": {"spread_in_%_of_r²SCAN's_distance": 4.6, "against_ZBL": "all stop the atoms closer together"}}, {"energy_eV": 3, "distance_Å": {"r²SCAN": 2.026, "LDA": 1.973, "PBE0": 2.036, "ωB97M-V": 2.045, "Hartree–Fock": 2.118, "MP2": 2.013, "CCSD(T)": 2.037, "ZBL": 2.436, "Kr–C": 1.993, "Molière": 1.995}, "formulas'_errors_in_%_of_r²SCAN's_distance": {"ZBL": 20.2, "Kr–C": -1.7, "Molière": -1.5}, "of_the_methods_but_Hartree–Fock": {"spread_in_%_of_r²SCAN's_distance": 3.6, "against_ZBL": "all stop the atoms closer together"}}, {"energy_eV": 10, "distance_Å": {"r²SCAN": 1.805, "LDA": 1.777, "PBE0": 1.81, "ωB97M-V": 1.814, "Hartree–Fock": 1.858, "MP2": 1.797, "CCSD(T)": 1.809, "ZBL": 2.012, "Kr–C": 1.714, "Molière": 1.734}, "formulas'_errors_in_%_of_r²SCAN's_distance": {"ZBL": 11.4, "Kr–C": -5.0, "Molière": -3.9}, "of_the_methods_but_Hartree–Fock": {"spread_in_%_of_r²SCAN's_distance": 2.0, "against_ZBL": "all stop the atoms closer together"}}, {"energy_eV": 30, "distance_Å": {"r²SCAN": 1.563, "LDA": 1.549, "PBE0": 1.564, "ωB97M-V": 1.566, "Hartree–Fock": 1.584, "MP2": 1.558, "CCSD(T)": 1.564, "ZBL": 1.658, "Kr–C": 1.465, "Molière": 1.5}, "formulas'_errors_in_%_of_r²SCAN's_distance": {"ZBL": 6.1, "Kr–C": -6.2, "Molière": -4.0}, "of_the_methods_but_Hartree–Fock": {"spread_in_%_of_r²SCAN's_distance": 1.1, "against_ZBL": "all stop the atoms closer together"}}, {"energy_eV": 100, "distance_Å": {"r²SCAN": 1.285, "LDA": 1.279, "PBE0": 1.285, "ωB97M-V": 1.286, "Hartree–Fock": 1.294, "MP2": 1.284, "CCSD(T)": 1.287, "ZBL": 1.315, "Kr–C": 1.201, "Molière": 1.25}, "formulas'_errors_in_%_of_r²SCAN's_distance": {"ZBL": 2.3, "Kr–C": -6.6, "Molière": -2.8}, "of_the_methods_but_Hartree–Fock": {"spread_in_%_of_r²SCAN's_distance": 0.6, "against_ZBL": "all stop the atoms closer together"}}, {"energy_eV": 300, "distance_Å": {"r²SCAN": 1.033, "LDA": 1.029, "PBE0": 1.033, "ωB97M-V": 1.034, "Hartree–Fock": 1.038, "MP2": 1.034, "CCSD(T)": 1.035, "ZBL": 1.043, "Kr–C": 0.97, "Molière": 1.028}, "formulas'_errors_in_%_of_r²SCAN's_distance": {"ZBL": 0.9, "Kr–C": -6.1, "Molière": -0.5}, "of_the_methods_but_Hartree–Fock": {"spread_in_%_of_r²SCAN's_distance": 0.6, "against_ZBL": "all stop the atoms closer together"}}, {"energy_eV": 1000, "distance_Å": {"r²SCAN": 0.773, "LDA": 0.771, "PBE0": 0.772, "ωB97M-V": 0.773, "Hartree–Fock": 0.775, "ZBL": 0.783, "Kr–C": 0.736, "Molière": 0.796}, "formulas'_errors_in_%_of_r²SCAN's_distance": {"ZBL": 1.3, "Kr–C": -4.7, "Molière": 3.0}, "of_the_methods_but_Hartree–Fock": {"spread_in_%_of_r²SCAN's_distance": 0.3, "against_ZBL": "all stop the atoms closer together"}}, {"energy_eV": 3000, "distance_Å": {"r²SCAN": 0.568, "LDA": 0.567, "PBE0": 0.568, "ωB97M-V": 0.568, "Hartree–Fock": 0.569, "ZBL": 0.579, "Kr–C": 0.548, "Molière": 0.597}, "formulas'_errors_in_%_of_r²SCAN's_distance": {"ZBL": 2.0, "Kr–C": -3.5, "Molière": 5.1}, "of_the_methods_but_Hartree–Fock": {"spread_in_%_of_r²SCAN's_distance": 0.2, "against_ZBL": "all stop the atoms closer together"}}]}, "momentum_transfer_cross_section": {"about": "The classical scattering integral of 1 − cos θ over the impact area, at that energy in the centre-of-mass frame, by our own quadrature. A calculated curve counts only where it's positive, so the pair's attraction is left out. The nuclear stopping is the energy that the moving atom loses to one at rest, integrated over the impact area, and so is that area times half its loss in a head-on collision. It's for the elements' mean masses, and leaves out electronic stopping.", "values": [{"energy_eV": 100, "area_Å²": {"r²SCAN": 5.87, "LDA": 5.81, "PBE0": 5.87, "ωB97M-V": 5.88, "Hartree–Fock": 5.95, "MP2": 5.85, "CCSD(T)": 5.88, "ZBL": 6.23, "Kr–C": 5.1, "Molière": 5.46}, "formulas'_errors_in_%_of_r²SCAN's_area": {"ZBL": 6.1, "Kr–C": -13.2, "Molière": -7.1}, "nuclear_stopping": {"Sn on Tl": {"energy_in_the_laboratory_eV": 158, "eV_Å²": {"r²SCAN": 431.0, "ZBL": 457.0}}, "Tl on Sn": {"energy_in_the_laboratory_eV": 272, "eV_Å²": {"r²SCAN": 743.0, "ZBL": 788.0}}}}, {"energy_eV": 300, "area_Å²": {"r²SCAN": 3.91, "LDA": 3.88, "PBE0": 3.9, "ωB97M-V": 3.91, "Hartree–Fock": 3.94, "MP2": 3.91, "CCSD(T)": 3.92, "ZBL": 3.98, "Kr–C": 3.41, "Molière": 3.77}, "formulas'_errors_in_%_of_r²SCAN's_area": {"ZBL": 1.8, "Kr–C": -12.7, "Molière": -3.3}, "nuclear_stopping": {"Sn on Tl": {"energy_in_the_laboratory_eV": 474, "eV_Å²": {"r²SCAN": 861.0, "ZBL": 876.0}}, "Tl on Sn": {"energy_in_the_laboratory_eV": 817, "eV_Å²": {"r²SCAN": 1480.0, "ZBL": 1510.0}}}}, {"energy_eV": 1000, "area_Å²": {"r²SCAN": 2.26, "LDA": 2.25, "PBE0": 2.26, "ωB97M-V": 2.27, "Hartree–Fock": 2.28, "ZBL": 2.3, "Kr–C": 2.03, "Molière": 2.34}, "formulas'_errors_in_%_of_r²SCAN's_area": {"ZBL": 1.7, "Kr–C": -10.3, "Molière": 3.4}, "nuclear_stopping": {"Sn on Tl": {"energy_in_the_laboratory_eV": 1581, "eV_Å²": {"r²SCAN": 1660.0, "ZBL": 1690.0}}, "Tl on Sn": {"energy_in_the_laboratory_eV": 2722, "eV_Å²": {"r²SCAN": 2860.0, "ZBL": 2910.0}}}}, {"energy_eV": 3000, "area_Å²": {"r²SCAN": 1.27, "LDA": 1.26, "PBE0": 1.27, "ωB97M-V": 1.27, "Hartree–Fock": 1.27, "ZBL": 1.31, "Kr–C": 1.16, "Molière": 1.38}, "formulas'_errors_in_%_of_r²SCAN's_area": {"ZBL": 2.9, "Kr–C": -8.2, "Molière": 8.6}, "nuclear_stopping": {"Sn on Tl": {"energy_in_the_laboratory_eV": 4742, "eV_Å²": {"r²SCAN": 2800.0, "ZBL": 2880.0}}, "Tl on Sn": {"energy_in_the_laboratory_eV": 8165, "eV_Å²": {"r²SCAN": 4820.0, "ZBL": 4950.0}}}}]}, "electronic_states": {"about": "In r²SCAN. The screening is the energy as a share of the bare nuclei's repulsion. The spin is the excess of electrons with one spin over those with the other, or 2S. Where S² is well over S(S + 1), the determinant mixes several spin states, and its spin needn't be the true ground state's. Other methods' spins are given where their lowest configuration's differs. A dipole is positive if the second atom's end is. The next configuration's energy is over the lowest's, and is given only where one that was run lies within 1 eV. It has to differ in its numbers of σ, π, δ or φ electrons, or of doubly filled orbitals.", "values": [{"distance_Å": 0.4, "screening": 0.0602, "electrons": "46 σ, 53 π, 24 δ, 8 φ", "S²": 0.77, "highest_filled_level_eV": -3.98, "dipole_D": 0.0, "next_configuration_eV": 0.59, "starts_tried": 13}, {"distance_Å": 0.45, "screening": 0.0474, "electrons": "46 σ, 53 π, 24 δ, 8 φ", "S²": 0.76, "highest_filled_level_eV": -2.88, "dipole_D": -0.14, "next_configuration_eV": 0.64, "starts_tried": 10}, {"distance_Å": 0.5, "screening": 0.0382, "electrons": "46 σ, 52 π, 25 δ, 8 φ", "S²": 0.75, "highest_filled_level_eV": -2.48, "dipole_D": 2.75, "next_configuration_eV": 0.19, "starts_tried": 13}, {"distance_Å": 0.6, "screening": 0.0258, "electrons": "46 σ, 54 π, 24 δ, 7 φ", "S²": 1.77, "highest_filled_level_eV": -3.3, "dipole_D": -0.37, "spin_in_other_methods": {"PBE0": 3, "ωB97M-V": 3, "Hartree–Fock": 3}, "next_configuration_eV": 0.09, "starts_tried": 30}, {"distance_Å": 0.7, "screening": 0.0175, "electrons": "46 σ, 56 π, 25 δ, 4 φ", "S²": 0.76, "highest_filled_level_eV": -2.48, "dipole_D": -0.66, "starts_tried": 13}, {"distance_Å": 0.8, "screening": 0.012, "electrons": "47 σ, 56 π, 24 δ, 4 φ", "S²": 0.75, "highest_filled_level_eV": -1.57, "dipole_D": -0.5, "next_configuration_eV": 0.03, "starts_tried": 10}, {"distance_Å": 0.9, "screening": 0.00839, "electrons": "47 σ, 56 π, 24 δ, 4 φ", "S²": 0.75, "highest_filled_level_eV": -1.61, "dipole_D": -1.58, "next_configuration_eV": 0.62, "starts_tried": 8}, {"screening": 0.00596, "electrons": "47 σ, 56 π, 24 δ, 4 φ", "S²": 0.75, "highest_filled_level_eV": -2.81, "dipole_D": -1.76, "starts_tried": 7}, {"distance_Å": 1.1, "screening": 0.00422, "electrons": "47 σ, 56 π, 24 δ, 4 φ", "S²": 0.76, "highest_filled_level_eV": -5.97, "dipole_D": -0.45, "starts_tried": 7}, {"distance_Å": 1.2, "screening": 0.00299, "electrons": "47 σ, 56 π, 24 δ, 4 φ", "S²": 0.76, "highest_filled_level_eV": -6.04, "dipole_D": -0.2, "next_configuration_eV": 0.25, "starts_tried": 6}, {"distance_Å": 1.3, "screening": 0.00209, "electrons": "48 σ, 55 π, 24 δ, 4 φ", "S²": 0.76, "highest_filled_level_eV": -5.71, "dipole_D": -0.01, "next_configuration_eV": 0.93, "starts_tried": 6}, {"distance_Å": 1.4, "screening": 0.00146, "electrons": "48 σ, 55 π, 24 δ, 4 φ", "S²": 0.76, "highest_filled_level_eV": -5.38, "dipole_D": 0.26, "starts_tried": 8}, {"distance_Å": 1.5, "screening": 0.00101, "electrons": "48 σ, 55 π, 24 δ, 4 φ", "S²": 0.76, "highest_filled_level_eV": -5.15, "dipole_D": 0.43, "starts_tried": 9}, {"distance_Å": 1.6, "screening": 0.000699, "electrons": "48 σ, 55 π, 24 δ, 4 φ", "S²": 0.76, "highest_filled_level_eV": -4.98, "dipole_D": 0.56, "starts_tried": 10}, {"distance_Å": 1.8, "screening": 0.000316, "electrons": "48 σ, 55 π, 24 δ, 4 φ", "S²": 0.76, "highest_filled_level_eV": -4.71, "dipole_D": 0.75, "starts_tried": 11}, {"distance_Å": 2.0, "screening": 0.000122, "electrons": "48 σ, 55 π, 24 δ, 4 φ", "S²": 0.76, "highest_filled_level_eV": -4.48, "dipole_D": 0.92, "spin_in_other_methods": {"Hartree–Fock": 3}, "next_configuration_eV": 0.35, "starts_tried": 13}, {"distance_Å": 2.2, "screening": 1.61e-05, "electrons": "49 σ, 54 π, 24 δ, 4 φ", "spin": 3, "S²": 3.76, "highest_filled_level_eV": -4.33, "dipole_D": 0.46, "next_configuration_eV": 0.21, "starts_tried": 14}, {"distance_Å": 2.4, "screening": -4.86e-05, "electrons": "49 σ, 54 π, 24 δ, 4 φ", "spin": 3, "S²": 3.76, "highest_filled_level_eV": -4.53, "dipole_D": 0.8, "next_configuration_eV": 0.65, "starts_tried": 14}, {"distance_Å": 2.6, "screening": -8.34e-05, "electrons": "49 σ, 54 π, 24 δ, 4 φ", "spin": 3, "S²": 3.76, "highest_filled_level_eV": -4.66, "dipole_D": 1.26, "next_configuration_eV": 0.99, "starts_tried": 14}]}, "convergence_with_the_basis": [{"distance_Å": 0.6, "r²SCAN_eV": {"double_zeta": 2547.2, "triple_zeta": 2510.6, "quadruple_zeta": 2497.6}, "triple_over_quadruple_in_%": 0.5}, {"distance_Å": 1.0, "r²SCAN_eV": {"double_zeta": 354.1, "triple_zeta": 347.3, "quadruple_zeta": 345.6}, "triple_over_quadruple_in_%": 0.5}, {"distance_Å": 1.6, "r²SCAN_eV": {"double_zeta": 25.95, "triple_zeta": 25.46, "quadruple_zeta": 25.29}, "triple_over_quadruple_in_%": 0.7}, {"distance_Å": 2.0, "r²SCAN_eV": {"double_zeta": 3.67, "triple_zeta": 3.546, "quadruple_zeta": 3.478}, "triple_over_quadruple_in_%": 2.0}], "against_VASP": {"about": "How close VASP's PAW files can come. These are other runs than those above: r²SCAN without spin and with Fermi smearing of 0.3 eV, for the pair and its atoms, so that both codes treat spin and occupations alike. The values are free energies. VASP had its PBE-made files, a cubic box of 11 Å and the stated cutoff. Its error is against PySCF with all electrons, and includes those of its frozen cores, its overlapping spheres, its cutoff and its box, and that of PySCF's basis. The box's reached 3.5% in tests with Cs, at 3 eV. VASP's error is given as a percentage only where the all-electron repulsion is over 3 eV. A null is a run that didn't converge or finish, as VASP's may not where its spheres overlap far.", "values": [{"distance_Å": 1.1, "all_electrons_eV": 224.5, "VASP_eV": {"Sn and Tl at 400 eV": 55.69, "Sn_d and Tl_d at 400 eV": 103.8, "Sn_sv_GW and Tl_sv_GW at 900 eV": 226.3}, "error_in_%": {"Sn and Tl at 400 eV": -75.2, "Sn_d and Tl_d at 400 eV": -53.8, "Sn_sv_GW and Tl_sv_GW at 900 eV": 0.8}}, {"distance_Å": 1.2, "all_electrons_eV": 145.2, "VASP_eV": {"Sn and Tl at 400 eV": 46.01, "Sn_d and Tl_d at 400 eV": 74.45, "Sn_sv_GW and Tl_sv_GW at 900 eV": 143.1}, "error_in_%": {"Sn and Tl at 400 eV": -68.3, "Sn_d and Tl_d at 400 eV": -48.7, "Sn_sv_GW and Tl_sv_GW at 900 eV": -1.5}}, {"distance_Å": 1.3, "all_electrons_eV": 93.83, "VASP_eV": {"Sn and Tl at 400 eV": 37.05, "Sn_d and Tl_d at 400 eV": 55.44, "Sn_sv_GW and Tl_sv_GW at 900 eV": 92.55}, "error_in_%": {"Sn and Tl at 400 eV": -60.5, "Sn_d and Tl_d at 400 eV": -40.9, "Sn_sv_GW and Tl_sv_GW at 900 eV": -1.4}}, {"distance_Å": 1.4, "all_electrons_eV": 60.77, "VASP_eV": {"Sn and Tl at 400 eV": 29.18, "Sn_d and Tl_d at 400 eV": 41.73, "Sn_sv_GW and Tl_sv_GW at 900 eV": 60.49}, "error_in_%": {"Sn and Tl at 400 eV": -52.0, "Sn_d and Tl_d at 400 eV": -31.3, "Sn_sv_GW and Tl_sv_GW at 900 eV": -0.5}}, {"distance_Å": 1.5, "all_electrons_eV": 39.42, "VASP_eV": {"Sn and Tl at 400 eV": 22.43, "Sn_d and Tl_d at 400 eV": 30.87, "Sn_sv_GW and Tl_sv_GW at 900 eV": 39.44}, "error_in_%": {"Sn and Tl at 400 eV": -43.1, "Sn_d and Tl_d at 400 eV": -21.7, "Sn_sv_GW and Tl_sv_GW at 900 eV": 0.1}}, {"distance_Å": 1.6, "all_electrons_eV": 25.5, "VASP_eV": {"Sn and Tl at 400 eV": 16.67, "Sn_d and Tl_d at 400 eV": 22.07, "Sn_sv_GW and Tl_sv_GW at 900 eV": 25.52}, "error_in_%": {"Sn and Tl at 400 eV": -34.6, "Sn_d and Tl_d at 400 eV": -13.4, "Sn_sv_GW and Tl_sv_GW at 900 eV": 0.1}}, {"distance_Å": 1.8, "all_electrons_eV": 10.27, "VASP_eV": {"Sn and Tl at 400 eV": 8.043, "Sn_d and Tl_d at 400 eV": 9.992, "Sn_sv_GW and Tl_sv_GW at 900 eV": 10.25}, "error_in_%": {"Sn and Tl at 400 eV": -21.7, "Sn_d and Tl_d at 400 eV": -2.7, "Sn_sv_GW and Tl_sv_GW at 900 eV": -0.2}}, {"distance_Å": 2.0, "all_electrons_eV": 3.545, "VASP_eV": {"Sn and Tl at 400 eV": 2.952, "Sn_d and Tl_d at 400 eV": 3.595, "Sn_sv_GW and Tl_sv_GW at 900 eV": 3.515}, "error_in_%": {"Sn and Tl at 400 eV": -16.7, "Sn_d and Tl_d at 400 eV": 1.4, "Sn_sv_GW and Tl_sv_GW at 900 eV": -0.8}}, {"distance_Å": 2.2, "all_electrons_eV": 0.54, "VASP_eV": {"Sn and Tl at 400 eV": 0.391, "Sn_d and Tl_d at 400 eV": 0.553, "Sn_sv_GW and Tl_sv_GW at 900 eV": 0.517}}, {"distance_Å": 2.4, "all_electrons_eV": -0.811, "VASP_eV": {"Sn and Tl at 400 eV": -0.822, "Sn_d and Tl_d at 400 eV": -0.813, "Sn_sv_GW and Tl_sv_GW at 900 eV": -0.824}}]}, "run_times": ["a free atom's levels in PySCF, in r²SCAN and then Hartree–Fock, to choose its frozen core, 2 runs (1 atoms): 9 s each on 16 vCPUs (AMD EPYC).", "all-electron runs of a free atom in PySCF: a search of its configurations in r²SCAN, and then LDA, PBE0, ωB97M-V, Hartree–Fock, MP2 and CCSD(T), 2 runs (1 atoms): 31 to 54 s each on 16 vCPUs (AMD EPYC).", "all-electron runs of the pair at each distance in PySCF: a search of its configurations in r²SCAN, and then LDA, PBE0, ωB97M-V, Hartree–Fock, MP2 and CCSD(T) (2 atoms): 7,162 s on 32 vCPUs (AMD EPYC).", "a search of the pair's configurations, in all-electron Hartree–Fock in PySCF (2 atoms): 2,346 s on 32 vCPUs (AMD EPYC).", "all-electron r²SCAN single points without spin in PySCF, of the pair and its atoms (2 atoms): 389 s on 16 vCPUs (AMD EPYC)."]}